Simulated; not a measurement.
{"formula": "AgCrHfS4", "space_group": "Imma", "property": "refractive index and optical absorption", "method": {"name": "r²SCAN by independent particles, moved to HSE06's gap, without excitons, local fields, phonons or spin–orbit coupling", "program": "dft", "known_error": "We have no test on magnets, and in our tests on 54 other crystals with direct gaps over 1.2 eV, it missed the refractive index measured below the gap by 3% on average."}, "notes": ["In a magnet one shift for all transitions is crude, and those within an ion's own shell, which colour many such crystals, are missing.", "HSE06 can open a false gap in a magnetic chalcogenide, pnictide or intermetallic compound of V, Cr, Fe, Co or Ni that is really a metal, or make a real gap far too wide: in one of our tests three times the measured one.", "The onsets share the error of HSE06's gap. In our tests on 44 magnetic insulators of 3d metals, HSE06 missed the measured gap, mostly an edge of absorption, by 0.7 eV on average, and was usually too wide.", "The remaining notes are on the crystal's structure and ground state.", "r²SCAN can choose the wrong magnetic order, or give one to a crystal that really has none."], "caution": "Some of these results are doubtful; see the notes after them.", "structure": {"cell": {"a": 7.363, "b": 7.47, "c": 10.381}, "sites": [["Ag", "4e", 0, 0.25, 0.6371], ["Cr", "4c", 0.25, 0.25, 0.25], ["Hf", "4a", 0, 0, 0], ["S", "8h", 0, 0.0348, 0.2436], ["S", "8i", 0.2352, 0.25, 0.0132]], "relaxed_in": "r²SCAN", "starting_structure": "a calculated one from the Materials Project"}, "values": {"refractive_index_at_long_wavelengths": 2.87, "electronic_permittivity": 8.26, "refractive_index_at_589_nm": 3.36, "refractive_index_at_589_nm_by_polarisation": {"along a": 3.4, "along b": 3.43, "along c": 3.27}, "birefringence_at_long_wavelengths": 0.045, "birefringence_at_589_nm": 0.162, "abbe_number": null, "onset_of_direct_absorption_at_1_per_μm_eV": 1.75, "onset_above_band_gap_eV": 0.12, "onset_of_direct_absorption_at_10_per_μm_eV": 2.38, "direct_absorption_at_589_nm_per_μm": 4.9, "efficiency_of_an_ideal_solar_cell_0.5_μm_thick_by_direct_absorption_percent": 26.0}, "ground_state": {"method": "r²SCAN", "program": "dft", "energy_above_hull_meV_per_atom": 3, "magnetic_order": "antiferromagnetic"}, "notes_on_the_results": {"notes": ["Every transition is moved up by 0.57 eV, which makes the least direct gap 1.63 eV, as in HSE06. That is also its band gap.", "The transition across r²SCAN's least direct gap is weak: its Kane energy 2|p|²/m is 0.31 eV, as a mean over polarisations (0.00 along a, 0.00 along b and 0.93 along c). The first transition at that point whose mean Kane energy is 1 eV or more lies 0.78 eV higher.", "Some polarisation reaches 1 per μm at 1.68 eV, and at 1.82 eV all of them do, a spread of 0.14 eV. By axis, it is first reached at 1.74 eV along a, 1.82 eV along b and 1.68 eV along c.", "Up to 9 eV, the mean ε₂, smoothed by 0.1 eV, has peaks of 11 at 3.8 eV and 6.3 at 6.3 eV.", "Light of 589 nm lies above the direct gap, so the index there is the real part of a complex one, which we haven't tested and which can change fast with the wavelength. The mean index rises by 0.1134 from 656 to 486 nm, for an Abbe number of 20.9, which doesn't count, since the crystal absorbs at or near those wavelengths.", "Sunlight (AM1.5G) offers 24.7 mA/cm² above the band gap of 1.63 eV, of which a film 500 nm thick on a mirror, with no reflection at its front, absorbs 21.3. With only the radiative loss of a perfect absorber with that gap, a film's efficiency would be 26.0%.", "The remaining notes are on the crystal's structure and ground state.", "Learned potentials relaxed some other structures of this formula and put them higher, and DFT didn't calculate them, so one may still be lower.", "Without a U, the gap in r²SCAN of a compound with moments on an open d shell can be several times too narrow."]}, "run_times": {"this_property": ["HSE06 single point with band energies (28 atoms, 18 k-points, bands at 6 k-points, spin-polarised): 78 s on 32 vCPUs (AMD EPYC).", "r²SCAN single point with independent-particle optics (28 atoms, 64 k-points, 315 bands, k·p interpolation between the k-points, spin-polarised): 2.4 min on 16 vCPUs (AMD EPYC).", "r²SCAN single point with independent-particle optics (28 atoms, 64 k-points, 1 k-point for the optics, 80 empty bands, spin-polarised): 49 s on 16 vCPUs (AMD EPYC).", "Together these used 92 vCPU-minutes."]}}